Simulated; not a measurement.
{"material": "rock-salt SrO with 1 Mg for Sr in 16 formula units, stress-free", "wanted": "its permittivity, soft modes and gap, as a capacitor's dielectric", "series": ["rock-salt MO with 1 Mg for M in 16 formula units, stress-free: M changes", "rock-salt SrO with 1 M for Sr in 16 formula units, stress-free: M changes", "rock-salt SrO with n times 1 Mg for Sr, with its cations in a quasi-random order, stress-free: the share changes"], "method": "Plane-wave PAW DFT in VASP 6.6.1 (a patched build, r10), at 0 K and without spin, in a neutral periodic cell, Sr₁₅MgO₁₆. It has a cutoff of 600 eV, mostly the GW potentials, a correction for Pulay stress, and 16 k-points, moved a quarter of a step off Γ. The learned potential PET-MAD searched for distortions from 34 shaken starts, and PBEsol relaxed its lowest minimum. Each functional relaxed the atoms and the lattice itself, and went on downhill wherever a vibration at Γ was unstable, alone or with a strain, whose stiffness was taken from the learned potential. So only distortions with this cell's period were tried. Force constants are by central differences: along all 93 directions in PBEsol, and along the soft and polar ones (7 in r²SCAN+rVV10 and 7 in the LDA) in the others, with PBEsol's between the rest. Optical permittivities and Born charges are by perturbation theory, which VASP doesn't have for meta-GGAs. So each permittivity that is labelled r²SCAN+rVV10 has that functional's structure and forces, but PBEsol's optical part and Born charges on that structure. For fields of 1 MV/cm, the atoms are relaxed at fixed strain under the field's forces on their zero-field Born charges, with the symmetry that the field leaves. Gaps are on a finer mesh through Γ. A hybrid's is for the r²SCAN+rVV10 structure, as PBEsol's gap there plus the hybrid's change from it on a coarse mesh. The dielectric-dependent hybrid is PBE0 with its share of exact exchange set to 1 over PBEsol's mean optical permittivity there.", "definitions": "Permittivities are relative and at fixed strain, for one domain with classical ions at 0 K, and have no part from moving walls, hopping defects or carriers. a, b and c are the conventional axes of the ideal rock-salt structure, as this cell deforms them. Where it shears them, values along a, b and c are along the three perpendicular directions that lie nearest to them. A mean is a third of the trace. A numerical range is for every force constant being 0.1 eV/Å² stiffer or softer, and a permittivity is given as over a value where a direction that carries a dipole is too flat to resolve. The permittivity between two fields is the change in electric displacement over the change in field, each applied to the relaxed cell. An axis's soft mode is the lowest transverse vibration that gives at least a tenth of the ions' permittivity along it, or else the one that gives most. Where several give about a tenth, a slight change in the forces can change which that is. A negative frequency is an imaginary one. A polar distortion is one that allows a polarisation which the ions on their ideal sites wouldn't, and may be only a dopant's off-centring. Shifts are from the nearest ideal sites, less the anions' mean shift. Their polarisation has no part from the electrons, and includes that of the atoms that move around a dopant or vacancy, which isn't ferroelectricity. Space groups hold within 0.012 Å, and coordinations are Hoppe's effective ones. A cell's framework is the bonds of the cations on Sr's sites, up to 1.3 times each one's mean length. The cell counts as its phase while it keeps most of the ideal framework's bonds, gains few others, and keeps roughly its shape, so it may be tilted, distorted, or rebuilt around a dopant.", "known_errors": ["Against measurements, where the first method is judged by marks that were set beforehand. In these checks alone, a cell with any polar distortion counts as having a 1/ε of 0, since none of the measured crystals is ferroelectric.", "1/ε of rock-salt oxides at room temperature, in r²SCAN+rVV10, PBEsol and the LDA: 4 values are off by a mean 20%, 32% and 29%, or with signs −18%, −32% and −27% (mark 20%). That passes.", "1/ε between undoped oxides or their axes, in r²SCAN+rVV10, PBEsol and the LDA: 20 changes are off by 23%, 24% and 26% of their mean size (mark 50%); the sign is right in 20, 20 and 20 of 20 (mark 80%). That passes. Scored again afterwards, with each polar cell's own permittivity: 20 changes are off by 24%, 26% and 26% of their mean size; the sign is right in 20, 19 and 20 of 20.", "1/ε with doping or alloying, in rutile, perovskites and MgO, where Al in rutile has only a sign, in r²SCAN+rVV10, PBEsol and the LDA: 7 changes are off by 132%, 122% and 136% of their mean size (mark 50%); the sign is right in 8, 5 and 7 of 10 (mark 80%). That misses. Scored again afterwards, with each polar cell's own permittivity: 7 changes are off by 62%, 72% and 63% of their mean size; the sign is right in 8, 6 and 7 of 10.", "The permittivity in a field has no check against measurements for such oxides.", "Undoped oxides' soft modes at room temperature, in r²SCAN+rVV10, PBEsol and the LDA: 11 values are off by a mean 17%, 27% and 15%, or with signs −14%, −27% and −9% (mark 15%). That misses.", "Undoped oxides' lattice constants at room temperature, in r²SCAN+rVV10, PBEsol and the LDA: 12 values are off by a mean 0.2%, 0.3% and 1.2%, or with signs −0.2%, −0.3% and −1.2% (mark 0.5%). That passes.", "Undoped oxides' optical permittivity, which for the first method is PBEsol's on its structure, in r²SCAN+rVV10, PBEsol and the LDA: 7 values are off by a mean 15%, 16% and 15%, or with signs 15%, 16% and 15% (mark 10%). That misses.", "Undoped oxides' gaps, mostly optical ones, in HSE06, the dielectric-dependent hybrid, r²SCAN+rVV10, PBEsol and the LDA: 18 values are off by a mean 8%, 6%, 29%, 42% and 40%, or with signs −2.6%, 3.0%, −29%, −42% and −40% (mark 10%); 11 changes are off by 38%, 20%, 38%, 48% and 43% of their mean size (mark 50%); the sign is right in 10, 11, 10, 9 and 10 of 11 (mark 80%). That passes.", "A finer k-mesh moved a soft mode's force constant by up to 0.1 eV/Å² in rutile, anatase and SrTiO₃, which is about 3% of a permittivity of 100, and 30% of one of 1,000. Equivalent axes can differ by as much. Four cases were repeated whole on finer meshes, which moved their gaps by under 1%.", "In the first 63 repeats in Quantum ESPRESSO, with other potentials, PBEsol's 1/ε differed by a median 3%. Soft crystals differed more: KTaO₃'s permittivity was about 330 here and 2,500 there, and BaO's 109 and 75.", "A doped cell is one arrangement, and not an average over them. So the arrangement, and the cell's shape, can decide the sign of a change, and of a trend with the share.", "The learned potential slightly favours polar forms. Of the first 135 cells that were searched again from another seed, two ended lower, by 1 and 4 meV per formula unit. "], "static_permittivity_along_a_b_c": {"r²SCAN+rVV10": [16.4, 16.4, 16.4], "PBEsol": [18.5, 18.5, 18.5], "LDA": [17.9, 17.9, 17.9]}, "mean_static_permittivity": {"r²SCAN+rVV10": 16.4, "PBEsol": 18.5, "LDA": 17.9}, "principal_static_permittivities": {"r²SCAN+rVV10": [16.1, 16.1, 17.0], "PBEsol": [18.2, 18.2, 19.2], "LDA": [17.5, 17.5, 18.6]}, "optical_permittivity_along_a_b_c": {"PBEsol on the r²SCAN+rVV10 structure": [3.86, 3.86, 3.86], "PBEsol": [3.86, 3.86, 3.86], "LDA": [3.87, 3.87, 3.87]}, "along c (the most polarisable axis in PBEsol)": {"static_permittivity's_numerical_range": {"r²SCAN+rVV10": [16.1, 16.7], "PBEsol": [18.1, 18.9], "LDA": [17.5, 18.3]}, "permittivity_between_fields_of_±1_MV_per_cm": {"r²SCAN+rVV10": 16.4, "PBEsol": 18.5, "LDA": 17.9}, "polarisation_gained_in_each_field_uC_per_cm2": {"r²SCAN+rVV10": [1.39, 1.34], "PBEsol": [1.58, 1.53], "LDA": [1.53, 1.47]}, "energy_stored_in_each_field_J_per_cm3": {"r²SCAN+rVV10": [0.7, 0.67], "PBEsol": [0.79, 0.76], "LDA": [0.77, 0.73]}}, "soft_mode_along_a_b_c_per_cm": {"r²SCAN+rVV10": [215, 215, 215], "PBEsol": [204, 204, 204], "LDA": [210, 210, 210]}, "its_share_of_the_ions'_permittivity": {"r²SCAN+rVV10": [0.16, 0.16, 0.16], "PBEsol": [0.24, 0.24, 0.24], "LDA": [0.14, 0.14, 0.14]}, "the_cell's_lowest_and_highest_optical_vibration_per_cm": {"PBEsol": [75, 430]}, "gap_eV": {"r²SCAN+rVV10": 3.87, "PBEsol": 3.32, "LDA": 3.24, "HSE06": 4.94, "dielectric-dependent hybrid": 5.75}, "dielectric-dependent_hybrid's_share_of_exact_exchange": 0.259, "space_group": {"r²SCAN+rVV10": "R3m, with a polar distortion", "PBEsol": "R3m, with a polar distortion", "LDA": "R3m, with a polar distortion"}, "a_b_c_A": {"r²SCAN+rVV10": [5.11, 5.11, 5.11], "PBEsol": [5.094, 5.094, 5.094], "LDA": [5.038, 5.038, 5.038]}, "angles_deg": {"r²SCAN+rVV10": [89.9, 89.9, 89.9], "PBEsol": [89.9, 89.9, 89.9], "LDA": [89.9, 89.9, 89.9]}, "volume_per_formula_unit_A3": {"r²SCAN+rVV10": 33.35, "PBEsol": 33.05, "LDA": 31.96}, "mean_polar_shift_of_Sr_along_a_b_c_A": {"r²SCAN+rVV10": [-0.025, -0.025, -0.025], "PBEsol": [-0.025, -0.025, -0.025], "LDA": [-0.024, -0.024, -0.024]}, "polarisation_of_the_ions'_shifts_by_formal_charges_uC_per_cm2": {"r²SCAN+rVV10": 6.5, "PBEsol": 6.6, "LDA": 6.3}, "what_explains_them_in_r²SCAN+rVV10": {"by_element": {"Sr": {"mean_bond_A": 2.557, "shortest_bond_A": 2.5, "coordination": 5.9, "largest_shift_A": 0.1, "mean_PBEsol_born_charge_along_a_b_c_e": [2.44, 2.44, 2.44]}, "Mg": {"mean_bond_A": 2.082, "shortest_bond_A": 2.08, "coordination": 3.0, "largest_shift_A": 0.44, "mean_PBEsol_born_charge_along_a_b_c_e": [2.1, 2.1, 2.1]}, "O": {"largest_shift_A": 0.25, "mean_PBEsol_born_charge_along_a_b_c_e": [-2.42, -2.42, -2.42]}}, "framework's_bonds": {"ideal": 96, "lost": 3, "new": 0}, "valence_edge": {"over_the_mean_potential_at_the_oxygen_cores_eV": 120.98, "elements'_shares": {"O": 0.94, "Sr": 0.06}}, "conduction_edge": {"over_the_mean_potential_at_the_oxygen_cores_eV": 124.86, "elements'_shares": {"Sr": 0.97}}}, "changes": {"from": "rock-salt SrO, stress-free", "1000 over the mean static permittivity": {"r²SCAN+rVV10": 2.2, "PBEsol": 3.2, "LDA": 1.8, "methods_agree_on_the_sign": "yes"}, "the permittivity between fields of ±1 MV/cm along the most polarisable axis": {"r²SCAN+rVV10": -0.5, "PBEsol": -1.1, "LDA": -0.8, "methods_agree_on_the_sign": "too close to tell"}, "the gap, in eV": {"r²SCAN+rVV10": 0.12, "PBEsol": 0.13, "LDA": 0.13, "HSE06": 0.13, "dielectric-dependent hybrid": 0.13, "methods_agree_on_the_sign": "yes"}}, "r²SCAN+rVV10_structure": {"cell_A": [[5.119, 5.119, 5.119], [5.11, 5.11, -5.1], [-5.11, 5.1, -5.11]], "fractional_positions": {"Sr": "0.2528 0.0009 0.7552; 0.9986 0.2500 0.2505; 0.9986 0.9995 0.0000; 0.0038 0.7439 0.7509; 0.0038 0.4991 0.5061; 0.4947 0.2500 0.7539; 0.2528 0.4948 0.2491; 0.2496 0.7509 0.4991; 0.4977 0.0052 0.4939; 0.7408 0.0039 0.2461; 0.7505 0.2500 0.5009; 0.7482 0.5005 0.7495; 0.4977 0.7561 0.2448; 0.4947 0.4961 0.0000; 0.7505 0.7491 0.0000", "Mg": "0.2040 0.2500 0.0000", "O": "0.0021 0.0002 0.5007; 0.0240 0.2500 0.7773; 0.0240 0.4727 0.0000; 0.5058 0.9938 0.0000; 0.2467 0.0273 0.2227; 0.5014 0.5009 0.4993; 0.0021 0.7493 0.2498; 0.2496 0.5062 0.7438; 0.2483 0.2500 0.4999; 0.5058 0.2500 0.2562; 0.7524 0.9991 0.7502; 0.5014 0.7507 0.7491; 0.2483 0.7501 0.0000; 0.7524 0.4998 0.2509; 0.7490 0.2500 0.0000; 0.7483 0.7499 0.5001"}}, "run_times": ["a search with the learned potential PET-MAD, 3 runs (16 to 32 atoms): 26 to 101 s each on 16 vCPUs (AMD EPYC).", "PBEsol relaxation in VASP, 2 runs (32 atoms): 534 to 700 s each on 32 vCPUs (AMD EPYC).", "PBEsol forces on displaced atoms in VASP, 3 runs (32 atoms): 1,279 to 2,133 s each on 32 vCPUs (AMD EPYC, Intel Xeon).", "r²SCAN+rVV10 relaxation in VASP (32 atoms): 1,214 s on 32 vCPUs (AMD EPYC).", "PBEsol permittivity and Born charges by perturbation theory in VASP, 2 runs (32 atoms): 2,289 to 3,009 s each on 32 vCPUs (AMD EPYC).", "r²SCAN+rVV10 forces on displaced atoms in VASP, 3 runs (32 atoms): 745 to 1,551 s each on 32 vCPUs (AMD EPYC, Intel Xeon).", "r²SCAN+rVV10 relaxation under constant forces in VASP, 6 runs (32 atoms): 1,605 to 2,330 s each on 32 vCPUs (AMD EPYC, Intel Xeon).", "r²SCAN+rVV10 levels on a fine mesh in VASP (32 atoms): 556 s on 32 vCPUs (Intel Xeon).", "PBEsol relaxation under constant forces in VASP, 2 runs (32 atoms): 372 to 428 s each on 32 vCPUs (Intel Xeon).", "PBEsol levels on a fine mesh in VASP, 2 runs (32 atoms): 436 to 1,053 s each on 32 vCPUs (AMD EPYC, Intel Xeon).", "LDA relaxation in VASP (32 atoms): 596 s on 32 vCPUs (AMD EPYC).", "LDA forces on displaced atoms in VASP (32 atoms): 790 s on 32 vCPUs (AMD EPYC).", "LDA permittivity and Born charges by perturbation theory in VASP (32 atoms): 1,738 s on 32 vCPUs (Intel Xeon).", "LDA relaxation under constant forces in VASP, 2 runs (32 atoms): 458 to 512 s each on 32 vCPUs (AMD EPYC, Intel Xeon).", "LDA levels on a fine mesh in VASP (32 atoms): 335 s on 32 vCPUs (Intel Xeon).", "HSE06 single point in VASP, 3 runs (16 to 32 atoms): 140 to 2,466 s each on 32 vCPUs (AMD EPYC).", "dielectric-dependent hybrid single point in VASP (32 atoms): 2,075 s on 32 vCPUs (Intel Xeon).", "PBEsol relaxation in VASP, 4 runs (16 atoms): 27 to 211 s each on 16 vCPUs (AMD EPYC, Intel Xeon).", "PBEsol forces on displaced atoms in VASP, 2 runs (16 atoms): 86 to 356 s each on 16 vCPUs (AMD EPYC).", "r²SCAN+rVV10 relaxation in VASP, 2 runs (16 atoms): 439 to 925 s each on 16 vCPUs (AMD EPYC).", "PBEsol permittivity and Born charges by perturbation theory in VASP, 2 runs (16 atoms): 111 to 752 s each on 16 vCPUs (AMD EPYC, Intel Xeon).", "r²SCAN+rVV10 forces on displaced atoms in VASP, 2 runs (16 atoms): 383 to 888 s each on 16 vCPUs (AMD EPYC).", "LDA relaxation in VASP, 2 runs (16 atoms): 36 to 299 s each on 16 vCPUs (AMD EPYC, Intel Xeon).", "LDA forces on displaced atoms in VASP, 2 runs (16 atoms): 42 to 158 s each on 16 vCPUs (AMD EPYC, Intel Xeon).", "PBEsol levels on a fine mesh in VASP, 2 runs (16 atoms): 38 to 141 s each on 16 vCPUs (Intel Xeon)."]}